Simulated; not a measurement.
{"material": "amorphous TeO₂", "defect": "interstitial Li", "method": "These results are calculated by density functional theory, in the hybrid HSE06 unless a key names another functional. The film is modelled by 6 periodic cells, with no surface, which were chosen from 8 for a low energy and a wide gap. First the learned potential PET-MAD-S 1.6 quenched them from the melt at about 50 K/ps, with springs to keep hot anions from pairing. r²SCAN then aged each by keeping whichever of over 100 local disturbances lowered it, and r²SCAN+rVV10 relaxed it to zero stress. Plain r²SCAN then relaxed its atoms once more. Each site is a random hollow of a cell. The film only relaxes about the defect, and isn't melted or annealed with it, so an impurity that was there during growth may be bonded otherwise. The search can move the defect by a bond or more, and to another place at each charge. Our plane-wave PAW DFT code relaxed each charge at fixed volume and spin, first in r²SCAN (500 eV) from distorted starts and from the neighbouring charges' structures, and then in HSE06 (450 eV) from the best of those, at Γ. Spin–orbit coupling and zero-point motion are left out. Charged cells have Kumagai and Oba's correction, and vertical levels that of Gake et al., both in our own code, with the film's dielectric constants from perturbation theory in r²SCAN, at Γ in one to three of its cells.", "known_error": "In our tests, mostly on vacancies, H and main-group guests in oxides and nitrides, a site's thermodynamic level in HSE06 moved by 0.05 eV in VASP at the same structures (root mean square), by 0.2 in a cell four times as large, and by 0.2 with 60% more starts, which moved a mean of six sites by 0.1. Most hardly moved, and a few by 1 eV or more. Those starts moved HSE06's vertical levels by 0.4 eV, and formation energies in both HSE06 and r²SCAN by 0.2, apart from two sites in Si₃N₄. Where we compared them, HSE06's gaps of such cells lay from about 1.5 eV under measured ones (SiO₂ and AlN) to about 1 over (Nb₂O₅), so whether a level near an edge is in a real film's gap isn't settled.", "check_against_measurements": "In HSE06, eleven vertical levels in amorphous oxides were 0.9 eV from measured absorption, photoemission and detrapping energies (root mean square), which misses our bar of 0.6, though an absorption also has the attraction that these leave out. The error in a change was 1.2 eV, against 2.1 for predicting none. HSE06's thermodynamic levels in two silicate glasses failed against redox potentials in melts: under 80% of pairs were in order, and changes were worse than predicting none. A melt compensates each charge and these cells don't, and the errors follow the defect's charge, by about 1 eV for each unit.", "definitions": "A level is the Fermi level at which two relaxed charges are equal in energy, whatever barrier lies between them. A vertical level keeps the atoms of its first charge, and has no attraction between electron and hole. Each method's edges are its own highest filled and lowest empty levels of the same cell with nothing added. They can be tail states, and they and the film's own traps can lie on the miscoordinated atoms that a fast quench leaves. U is the level at which a charge gains an electron less that at which it loses one. It is given only at sites where every carrier is on or beside the defect, and the spin on the Li changes in both steps with no bond between anions made or broken, so its mean needn't be the difference of the mean levels. A carrier counts as spread if under about half of it lies in a sphere of 15 atoms' volume. So small a cell can't hold a shallow, hydrogen-like state. A state with no unpaired electron is spin-restricted. Each method has its own state of each charge, which is the lowest that it found, except that one with a spread carrier has to be 0.7 eV lower to count, and one with a carrier trapped elsewhere 0.5 eV. Charges that weren't tried can be lower, as the film itself can trap further carriers. A bond is any contact within 0.45 Å of the covalent radii's sum that no third atom bridges at over 80°. Formation energies have the Fermi level at the method's own valence edge, and exchange atoms with bcc Li. They leave out what the glass itself gained, where undoing the defect shows a gain. If the Li held all the change, its formal valence would be the charge. An atom's spin or share is that in its Voronoi cell.", "charges_tried": ["+1", "0"], "site": "6 of 6", "place_angstrom": [9.43, 5.18, 8.81], "the_host_cells_atoms_by_number_of_bonds_in_r2scan": {"O": {"1": 6, "2": 59, "3": 3}, "Te": {"3": 7, "4": 23, "5": 4}}, "structure_before_relaxing_made_from_the_r2scan_host": {"lattice_angstrom": [[11.893, 0.335, 0.009], [0.335, 11.0, 0.235], [0.012, 0.231, 12.333]], "positions_angstrom": {"O1": [7.55, 8.55, 1.08], "O2": [6.77, 0.76, 7.57], "O3": [0.49, 6.57, 5.17], "O4": [11.77, 10.83, 11.58], "O5": [7.14, 11.31, 1.65], "O6": [11.79, 1.25, 8.59], "O7": [9.92, 4.62, 5.18], "O8": [5.36, 3.52, 10.26], "O9": [9.12, 1.61, 8.93], "O10": [6.45, 7.18, 3.12], "O11": [2.31, 1.28, 10.06], "O12": [8.0, 2.45, 2.32], "O13": [5.99, 5.73, 5.47], "O14": [1.18, 7.8, 7.3], "O15": [2.62, 2.95, 5.1], "O16": [5.87, 5.89, 0.74], "O17": [2.37, 4.57, 7.22], "O18": [4.67, 8.47, 11.64], "O19": [0.33, 5.23, 8.66], "O20": [9.49, 1.94, 4.45], "O21": [5.15, 10.5, 9.87], "O22": [4.75, 3.03, 7.01], "O23": [12.02, 5.08, 3.08], "O24": [9.6, 10.71, 3.03], "O25": [7.17, 8.66, 9.95], "O26": [8.67, 8.79, 7.75], "O27": [10.53, 3.58, 7.85], "O28": [7.69, 4.19, 4.2], "O29": [2.49, 6.7, 11.8], "O30": [4.27, 6.38, 3.49], "O31": [3.87, 4.59, 1.78], "O32": [3.88, 9.08, 4.12], "O33": [2.95, 2.08, 1.41], "O34": [7.34, 9.42, 3.81], "O35": [8.97, 10.5, 5.77], "O36": [11.97, 7.04, 1.03], "O37": [1.68, 7.37, 3.15], "O38": [3.4, 7.02, 5.8], "O39": [10.39, 8.61, 10.47], "O40": [5.71, 2.93, 1.18], "O41": [11.02, 10.19, 7.47], "O42": [11.5, 9.58, 4.54], "O43": [5.98, 11.1, 5.32], "O44": [7.02, 6.63, 7.92], "O45": [2.05, 9.34, 12.25], "O46": [8.48, 6.97, 4.86], "O47": [4.93, 9.66, 1.68], "O48": [6.75, 1.27, 10.22], "O49": [10.68, 5.1, 12.23], "O50": [0.17, 1.71, 5.9], "O51": [1.97, 10.31, 7.0], "O52": [6.76, 5.85, 10.38], "O53": [2.38, 4.11, 10.01], "O54": [2.14, 0.41, 4.41], "O55": [8.4, 6.03, 1.86], "O56": [5.5, 9.28, 7.5], "O57": [9.94, 6.26, 7.27], "O58": [1.45, 4.14, 0.64], "O59": [4.45, 5.66, 8.64], "O60": [4.56, 1.49, 11.74], "O61": [11.83, 10.4, 1.81], "O62": [11.96, 3.03, 10.88], "O63": [12.06, 2.37, 2.12], "O64": [8.02, 4.12, -0.04], "O65": [9.77, 2.14, 0.13], "O66": [2.4, 10.34, 2.27], "O67": [8.94, 10.88, 11.44], "O68": [3.01, 8.86, 9.11], "Te69": [5.48, 11.16, 7.09], "Te70": [7.69, 6.2, 12.4], "Te71": [3.32, 7.79, 0.53], "Te72": [5.19, 7.44, 4.88], "Te73": [11.39, 11.17, 3.56], "Te74": [8.03, 11.14, 4.19], "Te75": [7.47, 2.13, 0.58], "Te76": [11.85, 6.94, 3.16], "Te77": [4.01, 3.16, 0.29], "Te78": [0.59, 5.75, 12.0], "Te79": [1.16, 2.48, 9.3], "Te80": [8.04, 5.36, 5.77], "Te81": [1.28, 10.76, 0.58], "Te82": [9.39, 3.54, 3.5], "Te83": [11.35, 5.13, 6.92], "Te84": [6.1, 4.81, 8.95], "Te85": [4.83, 1.62, 9.88], "Te86": [1.46, 3.27, 2.43], "Te87": [3.81, 4.18, 5.95], "Te88": [10.31, 9.65, 11.97], "Te89": [1.27, 9.33, 8.45], "Te90": [10.04, 9.01, 6.4], "Te91": [10.11, 3.62, 11.16], "Te92": [8.23, 7.83, 2.92], "Te93": [1.81, 8.01, 5.26], "Te94": [4.98, 8.68, 9.41], "Te95": [2.32, 5.6, 8.85], "Te96": [10.45, 1.68, 7.33], "Te97": [3.95, 10.72, 3.24], "Te98": [8.3, 7.42, 9.07], "Te99": [8.28, 11.15, 9.47], "Te100": [6.38, 9.96, 0.51], "Te101": [1.98, 1.24, 6.09], "Te102": [5.51, 5.2, 2.56], "Li103": [9.43, 5.18, 8.81]}}, "gap_in_hse06_ev": 3.91, "gap_in_r2scan_ev": 3.09, "levels": [{"charges": "+1/0", "above_valence_edge_in_hse06_ev": 2.93, "below_conduction_edge_in_hse06_ev": 0.98, "above_valence_edge_in_r2scan_ev": 2.34, "notes_on_hse06": ["Here a carrier lies mainly on the film's atoms beyond the defect's first neighbours at charge 0, in a trap that the film has anyway or that the defect made."]}], "states_in_hse06": [{"charge": "+1", "unpaired_electrons": 0, "lowest_of_the_charges_tried_at_fermi_levels": "below 2.93 eV", "formation_energy_in_r2scan_ev": -4.36, "correction_included_in_hse06_ev": 0.05, "bonds_of_the_added_Li": "O at 1.90, O at 1.92, O at 2.16, O at 2.17 Å", "unpaired_electrons_tried_in_either_method": [0], "starts": {"HSE06": 2, "r²SCAN": 10}, "largest_force_ev_per_angstrom": 0.028, "relaxed_positions_of_atoms_that_moved_over_0.15_angstrom": {"O2": [6.72, 0.91, 7.54], "O3": [0.47, 6.58, 5.34], "O6": [11.84, 1.39, 8.66], "O7": [10.07, 4.78, 5.19], "O11": [2.41, 1.53, 10.28], "O12": [8.14, 2.45, 2.24], "O13": [5.96, 5.61, 5.22], "O14": [1.6, 7.9, 7.41], "O15": [2.66, 3.02, 5.37], "O17": [2.21, 4.65, 7.45], "O19": [0.36, 5.7, 8.99], "O21": [5.23, 10.51, 10.05], "O22": [4.65, 2.91, 7.27], "O23": [12.16, 5.01, 3.28], "O25": [6.75, 8.5, 9.69], "O26": [8.29, 8.67, 7.51], "O27": [10.34, 3.63, 7.73], "O28": [7.82, 4.19, 4.08], "O34": [7.47, 9.43, 3.92], "O35": [9.14, 10.57, 5.86], "O36": [11.96, 6.95, 1.22], "O37": [1.67, 7.27, 3.3], "O39": [10.7, 8.33, 10.63], "O41": [10.87, 9.33, 7.76], "O42": [11.59, 9.33, 4.38], "O44": [6.96, 6.42, 7.58], "O49": [10.63, 5.05, 12.37], "O50": [0.22, 2.11, 6.03], "O51": [1.11, 10.52, 6.74], "O52": [6.79, 5.81, 10.06], "O53": [2.31, 4.27, 10.18], "O56": [5.5, 9.46, 7.49], "O57": [10.06, 6.42, 7.36], "O58": [1.46, 4.1, 0.81], "O59": [4.54, 5.38, 8.28], "O60": [4.71, 1.45, 11.8], "O67": [9.0, 10.62, 11.2], "O68": [3.07, 9.94, 8.6], "Te69": [5.46, 11.33, 7.0], "Te73": [11.51, 10.99, 3.6], "Te74": [8.18, 11.17, 4.31], "Te76": [11.85, 6.86, 3.29], "Te78": [0.57, 5.68, 12.17], "Te79": [1.24, 2.68, 9.47], "Te80": [7.83, 5.34, 5.67], "Te83": [11.2, 5.11, 6.69], "Te84": [6.11, 4.54, 8.82], "Te86": [1.47, 3.19, 2.56], "Te87": [3.78, 4.26, 6.37], "Te89": [1.23, 9.53, 8.33], "Te90": [9.8, 8.76, 6.37], "Te94": [4.76, 8.91, 9.24], "Te95": [2.21, 5.79, 9.02], "Te98": [7.93, 7.29, 8.9], "Li103": [11.06, 7.52, 8.93]}}, {"charge": "0", "unpaired_electrons": 1, "carriers": "some trapped elsewhere in the film", "lowest_of_the_charges_tried_at_fermi_levels": "above 2.93 eV", "formation_energy_in_r2scan_ev": -2.02, "bonds_of_the_added_Li": "O at 1.84, O at 1.92, O at 1.97, O at 2.36 Å", "atoms_with_most_spin": [{"atom": "Te70", "spin": 0.6, "from_the_added_atom_angstrom": 5.1, "bonds": "O at 1.91, O at 1.91, O at 2.44 Å"}, {"atom": "O16", "spin": 0.11, "from_the_added_atom_angstrom": 7.2, "bonds": "Te at 1.87, Te at 2.23 Å"}, {"atom": "O55", "spin": 0.1, "from_the_added_atom_angstrom": 6.2, "bonds": "Te at 1.91, Te at 2.12 Å"}], "other_minima": [{"uncorrected_energy_over_this_in_hse06_ev": 0.35, "unpaired_electrons": 1}], "unpaired_electrons_tried_in_either_method": [1], "starts": {"HSE06": 3, "r²SCAN": 17}, "largest_force_ev_per_angstrom": 0.018, "relaxed_positions_of_atoms_that_moved_over_0.15_angstrom": {"O2": [6.62, 0.83, 7.63], "O3": [0.41, 6.53, 5.35], "O4": [11.9, 10.71, 11.48], "O7": [10.16, 4.81, 5.14], "O8": [5.52, 3.48, 10.19], "O10": [6.31, 7.32, 3.13], "O12": [8.17, 2.51, 2.18], "O13": [5.99, 5.62, 5.33], "O14": [1.14, 7.83, 7.5], "O15": [2.59, 3.1, 5.33], "O16": [5.13, 6.07, 0.91], "O17": [2.28, 4.6, 7.47], "O19": [0.49, 5.4, 9.19], "O22": [4.67, 2.92, 7.17], "O23": [12.32, 4.98, 3.31], "O25": [7.03, 8.52, 9.78], "O27": [10.34, 3.6, 7.67], "O28": [7.82, 4.25, 4.11], "O29": [2.6, 6.51, 11.98], "O30": [4.17, 6.33, 3.62], "O31": [3.86, 4.15, 2.22], "O33": [3.01, 1.84, 1.46], "O36": [12.09, 6.87, 1.24], "O37": [1.64, 7.34, 3.38], "O39": [10.81, 8.44, 10.2], "O40": [5.83, 3.04, 1.15], "O42": [11.45, 9.44, 4.4], "O44": [7.11, 6.61, 7.52], "O45": [2.09, 9.14, 12.38], "O49": [10.81, 4.94, 12.44], "O52": [6.96, 5.76, 9.96], "O53": [2.52, 3.96, 10.13], "O54": [2.25, 0.57, 4.47], "O55": [8.18, 6.07, 1.75], "O57": [10.24, 6.37, 7.41], "O58": [1.57, 3.99, 0.87], "O59": [4.62, 5.4, 8.3], "O64": [8.15, 4.16, -0.19], "O65": [9.7, 2.07, -0.04], "O66": [2.32, 10.32, 2.42], "O67": [9.12, 10.6, 11.17], "O68": [2.95, 9.05, 9.19], "Te70": [7.69, 6.23, 12.24], "Te71": [3.53, 7.59, 0.62], "Te73": [11.43, 11.04, 3.47], "Te76": [11.88, 6.8, 3.3], "Te77": [4.02, 3.09, 0.5], "Te78": [0.72, 5.59, 12.22], "Te80": [7.85, 5.44, 5.71], "Te81": [1.37, 10.56, 0.55], "Te83": [11.26, 5.04, 6.65], "Te84": [6.2, 4.53, 8.75], "Te86": [1.46, 3.04, 2.61], "Te87": [3.78, 4.26, 6.29], "Te88": [10.51, 9.45, 11.7], "Te89": [1.24, 9.48, 8.47], "Te92": [8.1, 7.87, 2.87], "Te93": [1.7, 7.98, 5.4], "Te95": [2.34, 5.57, 9.13], "Te98": [8.15, 7.31, 8.89], "Li103": [11.32, 7.2, 8.84]}}]}